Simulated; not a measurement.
{"formula": "CeRu2P2", "space_group": "I4/mmm", "property": "surface energy and work function", "of": {"face": "(0 0 1)", "termination": "half a plane of Ce, with P at 1.26 Å beneath it as cut"}, "method": {"name": "r²SCAN on a slab", "program": "dft", "known_error": "In our r²SCAN tests on four faces of Fe and Ni, work functions were 0.25 to 1.0 eV too low, and Fe's mean surface energy matched measurement; other magnets' are untested."}, "notes": ["The slab was started in the crystal's magnetic order, and no other was tried at the face.", "Its f electrons can settle in other orbitals than the crystal's, which isn't checked directly. In our tests that moved a metal's surface energy by about 0.1 J/m², and made an oxide's far too high.", "The surface stress is rough: in our test on one face of a metal, it went from 0.8 to 1.9 N/m with the mesh and the thickness.", "The moments are sizes, for each element's outermost atoms, however deep those lie. Each is within a sphere whose radius is about 0.4 of its atom's shortest bond, so a change in that bond at the face changes the value by that alone.", "The cut leaves half of one plane on each side, and a face that ends in a whole plane can have very different values.", "The cut breaks 24.3 Ce–P (3.14 Å), 24.3 Ce–Ru (3.18 Å) and 6.1 P–P (2.52 Å) bonds per nm², for the two new faces together.", "The slab is bare and stoichiometric. A learned potential (PET-OMat) chose its cut and starting positions, from which r²SCAN relaxed it. A reconstruction may have been missed, and no other thickness was tried.", "The remaining notes are on the crystal's structure and ground state.", "r²SCAN leaves the 4f electron of trivalent Ce at the Fermi level, which can make an insulator a metal. A partly filled 4f shell has several states in r²SCAN, and a calculation can end in one that is up to 0.1 eV per atom above the lowest.", "r²SCAN can give a metal moments that are too large, or that the real one lacks, and can choose the wrong order."], "caution": "Some of these results are doubtful; see the notes after them.", "structure": {"cell": {"a": 4.059, "c": 9.802}, "sites": [["Ce", "2a", 0, 0, 0], ["Ru", "4d", 0, 0.5, 0.25], ["P", "4e", 0, 0, 0.3714]], "relaxed_in": "r²SCAN", "starting_structure": "a calculated one from the Materials Project", "slab": {"atoms": 30, "thickness_A": 14.7, "surface_cell": {"a": 5.74, "b": 5.74, "gamma": 90.0}}}, "values": {"surface_energy_J_per_m2": 1.17, "work_function_eV": 1.74, "tensile_surface_stress_averaged_over_directions_N_per_m": 1.4, "outer_atoms_move_out_from_slab_middle_A": {"Ce": -0.21}, "moment_within_spheres_of_topmost_atoms_μB": {"Ce": 0.98}, "their_moment_within_spheres_in_the_crystal_μB": {"Ce": 0.71}}, "ground_state": {"method": "r²SCAN", "program": "dft", "energy_above_hull_meV_per_atom": 0, "magnetic_order": "ferromagnetic", "kind_of_order_is_decided_in_this_method": false}, "notes_on_the_results": {"notes": ["Those differ slightly, which adds to the error of any difference between the runs, and can by itself fail a check.", "Another cut of this face, which the learned potential puts about as low or lower, wasn't calculated to the end or failed a check.", "The remaining notes are on the crystal's structure and ground state.", "Learned potentials relaxed some other structures of this formula and put them higher, and DFT didn't calculate them, so one may still be lower.", "The magnetic order is undecided, since the lowest states are too close to rank with confidence."]}, "run_times": {"this_property": ["The learned potential PET-OMat, first guess at the structure, which DFT may not use (5 atoms): 9 s on 4 vCPUs (AMD EPYC).", "The learned potential PET-OMat, screening and relaxations of candidate slabs, 3 runs (at most 96 atoms): from 29 s (1 face) to 2.1 min (13 faces) on 16 vCPUs, summing to 3.2 min.", "r²SCAN relaxation in a fixed cell, 2 runs (spin-polarised, cell with vacuum): 3.0 min (15 atoms, 81 k-points, 6 steps) and 9.6 min (30 atoms, 49 k-points, 5 steps) on 16 vCPUs (AMD EPYC).", "r²SCAN single point (15 atoms, 196 k-points, spin-polarised, cell with vacuum): 2.3 min on 16 vCPUs (AMD EPYC).", "r²SCAN single point (30 atoms, 100 k-points, spin-polarised, cell with vacuum): 50 min on 32 vCPUs (Intel Xeon).", "r²SCAN single point, 5 runs (spin-polarised): from 11 s (5 atoms, 14×14×14 k-mesh) to 2.2 min (25 atoms, 98 k-points, cell with vacuum) on 16 vCPUs (AMD EPYC), summing to 4.2 min.", "r²SCAN single point (5 atoms, 2,548 k-points, spin-polarised): 97 s on 4 vCPUs (AMD EPYC).", "r²SCAN relaxation in a fixed cell, 2 runs (spin-polarised, cell with vacuum): 46 s (15 atoms, 81 k-points, 6 steps) and 2.6 min (25 atoms, 45 k-points, 8 steps) on 16 vCPUs (AMD EPYC).", "Together these used 34 vCPU-hours.", "These runs were for 4 cuts of its faces together."]}}